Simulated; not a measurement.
{"formula": "Y2ScAu", "space_group": "Imm2", "property": "Bader charges", "method": {"name": "r²SCAN, with Bader's analysis of the density", "program": "our DFT code", "known_error": "In our tests on over 100 crystals, our DFT code's and VASP's mean charges of an element differed by 0.01 e in the median, and by about 0.3 e at most, in perchlorates, where our DFT code's match a calculation with all the electrons."}, "notes": ["A Bader charge is not an oxidation state: in a salt it's usually smaller, and in an alloy it also counts how the atoms share the space.", "Our own script averages the atoms' charges, and gives any maximum of the density on a bond between two like atoms of a non-metal or metalloid to those atoms.", "Electrons between the atoms, as in an electride, count as an atom's unless the density has a maximum there.", "The values leave out spin–orbit coupling."], "caution": "Some of these results are doubtful; see the notes after them.", "values": {"mean_charges_e": {"Y": null, "Sc": null, "Au": -2.5}, "mean_basin_volumes_Å3": {"Y": 21.1, "Sc": 19.8, "Au": 37.5}, "electrons_outside_the_atoms_per_formula_unit": null}, "structure": {"cell": {"a": 3.623, "b": 5.174, "c": 11.095}, "sites": [["Y", "2a", 0, 0, 0], ["Y", "2b", 0, 0.5, 0.2091], ["Sc", "2a", 0, 0, 0.4131], ["Au", "2b", 0, 0.5, 0.7215]], "relaxed_in": "r²SCAN", "starting_structure": "a calculated one from the Alexandria database"}, "ground_state": {"method": "r²SCAN", "program": "our DFT code", "energy_above_hull_meV_per_atom": 107, "magnetic_order": "none"}, "notes_on_the_results": {"notes": ["The density has maxima away from the nuclei, whose 0.51 electrons per formula unit belong to no atom.", "Some are so faint that a small change of the density could remove them. Y has +1.15 e with them and about +1.00 without and Sc has +0.70 e with them and about +0.50 without, so these charges are not settled.", "The basins leave out 4% of the cell, where the density is under 0.001 electrons per bohr³ or belongs to no atom."]}, "run_times": {"this_property": ["Our DFT code, r²SCAN single point with Bader charges (4 atoms, 1,944 k-points): 63 s on 4 vCPUs (Intel Xeon)."]}}